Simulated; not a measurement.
{"formula": "Fr4CmO4", "space_group": "C2/m", "property": "electric field gradients and quadrupole couplings", "method": {"name": "r²SCAN+rVV10", "program": "dft", "known_error": "In our tests on 74 crystals, none a known magnet or with a U, 83 quadrupole couplings lay typically 10% from the measured ones, but small ones can be far off, and in four salts with nearly degenerate d orbitals Fe's Mössbauer splittings were mostly 1.6 to 3 times too large."}, "notes": ["The gradients are for atoms at rest. Vzz is the tensor's principal value of largest size. A coupling is the size of eQVzz/h, for the isotope's tabulated quadrupole moment Q (Stone, IAEA, INDC(NDS)-0833, 2021). A site's number counts its element's sites in the structure's order.", "Spin–orbit coupling is left out, which can move the gradients at and beside Cm. In our tests it moved some heavy elements' by next to nothing, and Bi's in Bi₂Se₃ by over half.", "We haven't compared a gradient at Fr1 and Fr2 with measurement, so the known error doesn't cover it.", "The gradients are those of the magnetic state, whose order, uneven filling of the orbitals or slight distortion can give a site a gradient or an asymmetry that the structure's symmetry forbids. Where it makes a site's atoms differ, the largest is given. An NQR line leaves out the hyperfine field of that order, which would split it.", "The remaining notes are on the crystal's structure and ground state.", "Nearly all the compounds of Cm and Fr from which the hull is built are copies of like elements' compounds, so a missing competing phase is likelier than usual.", "r²SCAN+rVV10 can choose the wrong magnetic order, or give one to a crystal that really has none."], "caution": "Some of these results are doubtful; see the notes after them.", "structure": {"cell": {"a": 14.033, "b": 3.825, "c": 10.273, "beta": 122.53}, "sites": [["Fr", "4i", 0.2069, 0, 0.8081], ["Fr", "4i", 0.4065, 0, 0.6194], ["Cm", "2a", 0, 0, 0], ["O", "4i", 0.1434, 0, 0.2249], ["O", "4i", 0.4273, 0, 0.0682]], "relaxed_in": "r²SCAN+rVV10", "starting_structure": "a guess, made by putting other elements into another crystal's structure, with its cell estimated from like compounds, by learned potentials and a fit to DFT's volumes"}, "values": {"sites": {"Fr1": {"Vzz_1e21_V_per_m2": -36.8, "asymmetry": 0.72}, "Fr2": {"Vzz_1e21_V_per_m2": -19.2, "asymmetry": 0.46}, "Cm": {"Vzz_1e21_V_per_m2": null}, "O1": {"Vzz_1e21_V_per_m2": 6.53, "asymmetry": 0.25, "Vzz_axis": "towards a neighbouring Cm", "isotope": "17O", "quadrupole_coupling_size_MHz": 4.04, "highest_NQR_line_MHz": 1.2}, "O2": {"Vzz_1e21_V_per_m2": 1.54, "asymmetry": 0.49, "Vzz_axis": "along b", "isotope": "17O", "quadrupole_coupling_size_MHz": 0.955, "highest_NQR_line_MHz": 0.275}}}, "ground_state": {"method": "r²SCAN+rVV10", "program": "dft", "energy_above_hull_meV_per_atom": 0, "magnetic_order": "antiferromagnetic"}, "notes_on_the_results": {"notes": ["In 10²¹ V/m², Vzz comes out as −32.0 (asymmetry 0.94) at Cm. That isn't given as a value, since the f shell may be partly filled, and this calculation can't be relied on for which of its orbitals are filled.", "By Löwdin's projections, O1's p orbital along the axis of Vzz holds 1.54 electrons, and the two across it 1.76 each on average; O2's p orbital along the axis of Vzz holds 1.68 electrons, and the two across it 1.74 each on average. These counts move charge from anions to cations, so they compare only between sites with like neighbours, and to about 0.03 electron. In our tests such counts followed large changes of a gradient, but not always those of about 10%.", "Where the asymmetry is near 1, Vzz's sign and axis say little.", "The remaining notes are on the crystal's structure and ground state.", "At its size, the gap in r²SCAN+rVV10 is typically 20 to 40% too narrow, by our tests, and can be under half the real one."]}, "run_times": {"this_property": ["r²SCAN+rVV10 single point with electric field gradients (18 atoms, 90 k-points, spin-polarised): 71 s on 16 vCPUs (Intel Xeon).", "r²SCAN+rVV10 single point (18 atoms, 90 k-points, spin-polarised): 3.0 min on 16 vCPUs (Intel Xeon).", "Together these used 67 vCPU-minutes."]}}